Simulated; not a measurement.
{"step": "TaCp(CO)2* → TaCp(CO)* + CO*", "abbreviations": {"Cp": "cyclopentadienyl, C5H5"}, "face": "Al₃Ta(110)", "about": "Part of a network of reactions for the thermal atomic layer deposition of Al3Ta on itself. The slab was cut from the crystal at rev-vdW-DF2's lattice (a = 3.846, c = 8.550 Å), and is 8.1 Å thick, with its lowest 57% of atoms held and Al outermost. In rev-vdW-DF2 it had the lowest surface energy of 23 endings of 9 low-index faces that aren't polar, each in its smallest cell, at chemical potentials midway between those of the film's equilibria with its two neighbouring solids. In rev-vdW-DF2's tests of this slab with Cl, CO and an adatom, a finer k-mesh than the energies' moved an energy of adsorption by up to 0.01 eV (0.7%), a wider cell (where the site was the same) by 0.01 eV (0.6%), and more held layers by 0.04 eV (2.3%), where the percentages are of those energies' mean size.", "method": "Plane-wave PAW DFT in our DFT code. rev-vdW-DF2 made the structures and vibrations, from starts that learned potentials proposed, and r²SCAN+rVV10, optB88-vdW and RPBE are single points on those structures. optB88-vdW is close kin to rev-vdW-DF2, so their agreement shows little, and RPBE has no dispersion, so it binds large fragments too weakly. A star marks what is adsorbed. Each fragment is alone in its cell on a clean face, where a film that grows is crowded and rough. Energies are electronic, with no zero-point energy unless they say so. The slab is Al88Ta24, with its lowest 64 atoms held, in a cell of 1.86 nm² by 25 Å, with a dipole correction. Its k-mesh is 2×2 shifted for structures and 3×3 shifted for energies, which are extrapolated from a Gaussian smearing of 0.2 eV. Each energy had a search for lower electronic states. rev-vdW-DF2's also tested for a magnet, and the other methods have spin only where it found one. Wavenumbers are with the slab held still, so by the reduced mass the stretch of a bond to one of its atoms is too low, by up to about half where that atom is much the lighter. Reactants and products are each at their lowest found, and apart, from runs that aren't among those timed here. Atoms count as bonded within 1.22 times the sum of their covalent radii plus 0.1 Å, and hollows of different stacking aren't told apart.", "search": "The learned potential PET-MAD began 18 scans and 40 guesses with the bonds half made, and refined the lowest, which it also tried at 24 other places. Another learned potential climbed from 32 copies of the lowest tops. DFT tried 2 of the lowest paths, and a lower one may exist. Moves between sites and conformers are taken to be faster than the step. One calculator jumped between all these structures, which is the likely cause of any warning on its trajectory's energy.", "known_errors": ["Against 15 barriers of small molecules on Ru, Rh, Ir and NiAl, derived from measurements (three are those of functionals that match molecular beams, one of them RPBE), the mean absolute error was 0.41 eV (46% of the mean size) in rev-vdW-DF2, 0.50 (55%) in r²SCAN+rVV10, 0.35 (39%) in optB88-vdW and 0.16 (18%) in RPBE. On average rev-vdW-DF2 put the 7 from the gas 0.56 eV (77%) too low, the 5 splittings on the surface 0.29 eV (31%) too low and the 3 recombinations 0.28 eV (22%) too high. In rev-vdW-DF2, 29 differences between them of over 0.2 eV (0.87 on average) were 58% off, and 86% had the right sign. So rev-vdW-DF2 missed our pass mark (0.2 eV and 25%, with differences under 50% off and 85% right in sign). RPBE met it. Trends between faces are barely tested. No measured case had a halogen, a precursor or a large ligand, or was on Mo or a silicide.", "In all 26 whole reactions that were checked against tabulated enthalpies (of metal halides, carbonyls and RuO₄), all four methods put the way from the gaseous precursor to the film too far uphill, by a mean 1.6 to 1.9 eV a molecule (47% to 57% of the mean size). Their spread doesn't show this error, and how it's shared among the steps is unknown.", "A random 162 steps were searched again on PET-MAD alone, about three times as hard and from another seed. In rev-vdW-DF2 its top was over 0.1 eV lower (about 14% of a typical barrier) in 24, and that much higher in 11. Only 10 of the lower ones were converged saddles that lead to the products, and those were at most 0.5 eV lower.", "As a test of the program alone, VASP made r²SCAN+rVV10 single points on the same structures for 1099 steps of smaller fragments without spin. Its barriers differed from our DFT code's by a mean 0.004 eV (0.6% of their mean size), and by at most 0.03."], "outcome": "The top is a saddle that was converged on DFT's forces, with a negative curvature along its mode. DFT relaxations from its two sides gave the structures before and after it. Those could stop at 0.05 eV/Å, so either may be a shelf and no true minimum.", "top_above_the_reactants_eV": {"rev-vdW-DF2": 0.55, "r²SCAN+rVV10": 0.57, "optB88-vdW": 0.6, "RPBE": 0.73, "range": "0.18 eV, 29% of their mean size (0.05 eV without RPBE)"}, "reaction_energy_eV": {"rev-vdW-DF2": 0.16, "r²SCAN+rVV10": 0.23, "optB88-vdW": 0.23, "RPBE": 0.3, "range": "0.14 eV, 61% of their mean size (0.07 eV without RPBE)", "signs": "agree"}, "rates": {"about": "By transition-state theory, at kT/h over the highest in free energy of the top and the two sides, with no tunnelling, diffusion or count of equivalent paths. Where two fragments meet, a constant is per site, and is to be multiplied by both coverages. The adsorbate's atoms vibrate harmonically on a rigid slab, with imaginary modes and those under 50 cm⁻¹ raised to that, which understates the entropy of what is loosely bound.", "°C": [200, 300, 400], "forward": {"rev-vdW-DF2_zero_point_change_to_the_top_eV": -0.04, "rev-vdW-DF2_prefactor_over_the_top_at_300_°C_per_s": "4.7e+12", "log10_rate_constant_per_s": {"rev-vdW-DF2": [7.1, 8.1, 8.9], "r²SCAN+rVV10": [6.9, 8.0, 8.7], "optB88-vdW": [6.7, 7.8, 8.5], "RPBE": [5.3, 6.6, 7.6], "range": [1.8, 1.5, 1.3], "range_without_RPBE": [0.4, 0.3, 0.4]}}, "backward": {"rev-vdW-DF2_zero_point_change_to_the_top_eV": -0.02, "rev-vdW-DF2_prefactor_over_the_top_at_300_°C_per_s": "2.0e+12", "log10_rate_constant_per_s": {"rev-vdW-DF2": [8.3, 9.0, 9.5], "r²SCAN+rVV10": [8.8, 9.4, 9.9], "optB88-vdW": [8.6, 9.3, 9.7], "RPBE": [7.9, 8.7, 9.3], "range": [0.9, 0.7, 0.6], "range_without_RPBE": [0.5, 0.4, 0.4]}}}, "in_rev-vdW-DF2": {"apart": {"TaCp(CO)2*": "Ta to 2 Al and 1 Ta; C to 2 Al (×2); O to 1 Al (×2)", "TaCp(CO)*": "Ta to 5 Al and 1 Ta; C to 2 Al and 1 Ta; O to 1 Al", "CO*": "C to 1 Ta"}, "along_the_path": {"before": {"eV_against_the_top_on_the_structures_mesh": -0.14, "parting_Ta1–C12_Å": 2.05, "bonded": "Ta to 5 Al and 1 Ta; C to 1 Al; C to 2 Al and 1 Ta; O to 1 Al"}, "top": {"eV_against_the_top_on_the_structures_mesh": 0.0, "parting_Ta1–C12_Å": 2.52, "bonded": "Ta to 5 Al and 1 Ta; C to 1 Al; C to 2 Al and 1 Ta; O to 1 Al"}, "after": {"eV_against_the_top_on_the_structures_mesh": -0.15, "parting_Ta1–C12_Å": 3.33, "bonded": "Ta to 5 Al and 1 Ta; C to 2 Al; C to 2 Al and 1 Ta; O to 1 Al"}}, "at_the_top": {"bonds_to_the_slab_Å": {"Ta1–Al(s)": [2.66, 2.73, 2.88, 2.97, 3.14], "Ta1–Ta(s)": [3.39], "C12–Al(s)": [2.02], "C14–Al(s)": [2.18, 2.37], "C14–Ta(s)": [2.29], "O15–Al(s)": [1.84]}, "own_bonds_Å": {"Ta1–C2": 2.37, "Ta1–C4": 2.39, "C2–C4": 1.42, "Ta1–C6": 2.43, "C4–C6": 1.43, "Ta1–C8": 2.42, "C6–C8": 1.43, "Ta1–C10": 2.38, "C2–C10": 1.43, "C8–C10": 1.42, "Ta1–C12": 2.52, "C12–O13": 1.18, "Ta1–C14": 2.11, "C14–O15": 1.35}, "bader_charge_e": -2.25, "bader_charges_e": {"Ta1": 0.82, "C2": -0.13, "C4": -0.13, "C6": -0.19, "C8": -0.15, "C10": -0.14, "C12": 0.32, "O13": -1.1, "C14": -0.58, "O15": -1.29}, "work_function_eV": {"clean": 4.01, "with_it": 4.04}, "d_band_centre_of_the_bonded_atoms_when_clean_eV": 0.47, "largest_move_of_a_slab_atom_Å": 0.25, "wavenumbers_cm-1": "97i 49 64 73 95 108 119 162 172 243 301 322 326 333 354 375 433 469 548 589 593 798 810 816 823 835 886 896 987 989 1042 1047 1072 1105 1234 1350 1351 1404 1412 1765 3092 3138 3141 3155 3166", "structure_Å": "Ta1 0.00 0.00 1.38; C2 0.23 -0.61 3.65; H3 1.15 -1.11 3.96; C4 -0.95 -1.24 3.19; H5 -1.10 -2.32 3.11; C6 -1.90 -0.23 2.87; H7 -2.95 -0.40 2.61; C8 -1.30 1.04 3.14; H9 -1.77 2.01 2.99; C10 0.01 0.81 3.62; H11 0.73 1.57 3.93; C12 2.38 0.57 1.94; O13 2.92 0.43 2.99; C14 1.18 -1.71 0.98; O15 1.49 -2.83 1.66; Ta(s) 1.83 -1.28 -1.17; Al(s) -0.26 0.45 -1.30; Al(s) 2.20 1.33 0.08; Al(s) -2.61 -0.40 0.03; Al(s) 0.02 2.86 0.10; Al(s) -0.70 -2.15 -0.04; Al(s) 1.72 -3.86 0.15"}}, "notes": ["Whatever has over nine atoms other than H is in a wider cell than the rest. Each energy is taken against its own cell's clean slab."], "run_times": ["a search for a fragment's poses with the learned potential PET-MAD (127 atoms): 1,750 s on 16 vCPUs (Intel Xeon).", "a search for a step's saddles with the learned potential PET-MAD (127 atoms): 1,433 s on 16 vCPUs (Intel Xeon).", "rev-vdW-DF2 search for a saddle and its ends in our DFT code, with the learned potential PET-MAD choosing the steps (127 atoms): 3,187 s on 16 vCPUs (AMD EPYC).", "rev-vdW-DF2 relaxation of a slab in our DFT code (112 atoms): 74 s on 16 vCPUs (AMD EPYC).", "rev-vdW-DF2 single point on a slab in our DFT code, with a search for lower electronic states, 3 runs (112 to 127 atoms): 47 to 460 s each on 16 vCPUs (AMD EPYC, Intel Xeon).", "r²SCAN+rVV10 single point on a slab in our DFT code, with a search for lower electronic states, 2 runs (112 to 127 atoms): 154 to 196 s each on 16 vCPUs (AMD EPYC).", "optB88-vdW single point on a slab in our DFT code, with a search for lower electronic states, 2 runs (112 to 127 atoms): 84 to 273 s each on 16 vCPUs (AMD EPYC, Intel Xeon).", "RPBE single point on a slab in our DFT code, with a search for lower electronic states, 2 runs (112 to 127 atoms): 47 to 58 s each on 16 vCPUs (AMD EPYC).", "searches for saddles and their ends with a learned potential, and not DFT (127 atoms): 13 s on one shared H100.", "rev-vdW-DF2 force constants of an adsorbate by finite differences in our DFT code, 3 runs (127 atoms): 733 to 1,235 s each on 16 vCPUs (AMD EPYC, Intel Xeon)."]}